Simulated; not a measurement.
{"material": "amorphous SiO₂/largely crystalline HfO₂ with an oxide layer of 75% Pm and 25% Sn", "family": "dipole layers between amorphous silica and largely crystalline hafnia", "design": {"dopant": "Sn", "codopant": "Pm", "share": 75}, "added_cations_1e14_per_cm2": {"Pm": 5.44, "Sn": 1.81}, "method": "Learned potentials made this structure. NEP89 quenched the two films, and PET-MAD relaxed them, and then, with every mass set to 25 u, melted the middle of the stack at 5000 K, held it at 3200 K for 4.5 ps, cooled it to 1400 K in 9 ps and then to 100 K, and relaxed it. r²SCAN in our DFT code at 500 eV (PAW, Γ point, dipole correction) then relaxed it for up to 12 steps, towards 0.12 eV/Å. Atoms tagged 0 stayed where the potentials put them, and those tagged 2 moved as one body. The undoped stacks' and crystalline oxides' values were calculated beforehand in our DFT code, with the same PAW files. A threshold shift is the vacuum step of a blank, which is the same stack with a layer of HfO₂, less this stack's. The learned potential is poor for open 4f shells, so it melted La in place of Pm, and only the DFT relaxation tells the two apart. There Pm is trivalent, with its 4f electrons held in the core, so their levels are left out of the gap.", "check_against_measurements": "This method missed its check: for six elements, differences between mean shifts were 0.32 V off, where 0.25 was allowed and predicting no change gives 0.44. That supports a large change's direction, and not its size. The other quantities are unchecked. No measured shift was compared for Pm. No measured shift was compared for Sn.", "limits": "There is no silicon channel, gate metal or fixed charge, and the layer was put at the interface by hand. The potentials have no explicit long-range electrostatics. PET-MAD's energies favour large dipoles more than r²SCAN's do, so it probably exaggerates differences between layers. The slab's free faces can set its gap. The melt's height is fixed by an assumed volume for each oxide, which the added thickness mostly repeats.", "note": "This is one small glass. Its step scatters from glass to glass by 0.6 to 1.2 V, depending on the layer, so only the mean of many is a prediction. A state's shares are as our DFT code divides it among the atoms, and another division would give other shares.", "caution": "Some of these results are doubtful; see the notes after them.", "zero_of_the_shifts": "The blank only adds HfO₂ to HfO₂, which should shift nothing, yet its vacuum step lies 0.26 ± 0.05 V from that of the stack with no layer, for an unknown cause. So the zero of these shifts is unsure by about that much, and those from the blank were mostly more negative than the measured ones.", "threshold_shift_of_all_cells_V": {"mean": -0.425, "standard_error": 0.08, "cells": 123, "mean_from_the_stack_with_no_layer": -0.168}, "r2SCAN": {"vacuum_step_hafnia_less_silica_eV": -1.397, "slab_gap_eV": 3.851, "highest_filled_state_shares": {"O": 0.94, "Si": 0.01, "Hf": 0.04, "Pm": 0.01, "Sn": 0.0}, "lowest_empty_state_shares": {"O": 0.57, "Si": 0.01, "Hf": 0.15, "Pm": 0.02, "Sn": 0.25}, "threshold_shift_V": 0.015, "largest_force_left_eV_per_angstrom": 0.149, "dopants": {"Pm": {"effective_coordination_number": 5.28, "oxygen_bond_angstrom": 2.369, "share_of_its_oxygens_on_Si": 0.47, "share_of_its_oxygens_on_Hf": 0.63}, "Sn": {"effective_coordination_number": 5.31, "oxygen_bond_angstrom": 2.034, "share_of_its_oxygens_on_Si": 0.18, "share_of_its_oxygens_on_Hf": 0.82}}, "Si_O_Si_bridges": 41, "oxygens_on_one_Si": 14, "O_O_bonds": 0}, "structure_from_the_learned_potentials": {"cell_angstrom": [10.5, 10.5, 29.0], "elements": "O O O O O O O O Si O Si O O O Si O Si O O Si O Si O O Si Si Si O O O Si O O O Si O Si O O O Si O O O O O O O O Si Si Si Si O Si O O O O Si O O Si O Si O Si O O O Si Si Hf O O Hf Hf O O O O Hf O O O O O Hf O Hf O O O O Hf O O Hf O Hf O Hf O O O O O O Hf O O O O Hf Hf Hf O Hf O O Hf O O O Hf O Hf O O O Hf Hf O O Hf O Hf O O O Hf O Hf O Pm Sn Pm O Pm O O O O Pm Pm O O Sn O Pm O O O O O", "tags": "001010101101101100101000000111100101010101101000101000101111001110101011212122221212212111121121211212122211222212112122112122122122112111121211111111111111111111111", "positions_angstrom": [[5.346, 7.885, 5.322], [6.791, 5.822, 5.723], [8.151, 10.0, 10.16], [0.037, 2.566, 6.538], [8.097, 4.199, 11.96], [3.437, 4.273, 7.957], [9.494, 2.71, 13.928], [1.665, 0.792, 5.57], [7.429, 8.679, 10.797], [7.526, 2.034, 10.136], [1.586, 2.216, 6.332], [7.131, 4.584, 9.632], [1.975, 8.658, 11.456], [2.336, 8.826, 7.069], [8.223, 0.85, 9.257], [1.45, 3.049, 9.688], [7.77, 0.373, 6.171], [4.191, 5.452, 5.699], [5.853, 3.161, 11.749], [1.474, 7.513, 7.545], [4.176, 0.903, 19.851], [8.383, 5.905, 5.992], [7.542, 0.557, 7.767], [5.347, 9.317, 7.519], [9.937, 8.491, 5.782], [5.214, 8.133, 8.633], [2.143, 9.734, 5.708], [1.574, 2.609, 13.262], [5.038, 4.843, 13.487], [6.495, 8.108, 9.593], [1.423, 10.109, 12.013], [5.153, 6.782, 7.718], [8.458, 3.424, 7.858], [10.365, 4.397, 15.896], [2.932, 2.97, 8.772], [8.45, 7.497, 11.222], [5.375, 6.476, 6.121], [6.503, 9.088, 12.081], [8.534, 5.994, 7.618], [3.945, 8.271, 9.63], [9.028, 3.075, 6.36], [0.18, 9.807, 12.964], [9.656, 5.136, 9.82], [8.937, 9.77, 5.872], [2.867, 6.349, 11.288], [9.098, 7.178, 5.246], [3.725, 9.862, 5.267], [1.899, 6.135, 6.765], [9.815, 1.272, 9.106], [8.52, 4.809, 8.728], [5.434, 3.305, 13.317], [2.922, 4.879, 6.526], [5.168, 9.394, 5.89], [10.449, 7.977, 7.237], [6.332, 9.039, 13.707], [0.84, 8.941, 5.003], [0.47, 4.652, 12.379], [1.304, 0.554, 10.692], [7.756, 8.852, 14.419], [0.429, 1.814, 10.154], [6.382, 10.398, 5.457], [2.355, 1.893, 7.719], [2.648, 7.64, 10.353], [3.932, 2.815, 9.974], [7.159, 3.456, 10.827], [8.192, 1.866, 5.663], [6.364, 1.164, 15.246], [2.261, 3.598, 5.735], [1.622, 7.299, 9.139], [8.988, 4.465, 5.508], [2.748, 1.576, 13.794], [0.057, 3.111, 12.821], [4.02, 2.461, 23.571], [1.612, 6.162, 17.887], [2.731, 4.214, 23.941], [9.24, 5.744, 11.717], [1.354, 4.213, 22.472], [0.232, 9.463, 22.175], [8.012, 5.956, 21.981], [8.006, 9.458, 21.98], [6.827, 2.401, 18.404], [4.016, 9.461, 23.572], [6.781, 4.227, 20.394], [5.485, 5.962, 22.174], [5.17, 7.711, 23.993], [9.742, 9.523, 18.266], [2.758, 9.461, 21.989], [8.149, 2.623, 19.931], [6.945, 0.601, 20.309], [0.43, 7.771, 18.301], [4.223, 3.768, 18.919], [7.976, 7.71, 23.933], [4.387, 9.62, 18.159], [5.444, 1.065, 16.579], [1.353, 7.714, 22.473], [1.76, 9.539, 18.104], [2.725, 0.711, 23.943], [8.881, 5.905, 15.554], [2.667, 0.208, 12.924], [4.022, 5.961, 23.569], [6.959, 7.802, 20.285], [6.605, 4.213, 22.466], [9.74, 7.335, 16.6], [10.417, 7.714, 23.997], [5.172, 4.212, 23.994], [2.728, 7.714, 23.945], [1.759, 4.118, 20.406], [4.268, 7.863, 19.94], [9.265, 9.461, 23.564], [2.762, 5.965, 21.988], [0.234, 2.464, 22.175], [5.481, 9.464, 22.176], [9.404, 1.053, 19.661], [9.267, 2.462, 23.565], [5.728, 0.642, 18.594], [6.014, 4.177, 17.771], [5.168, 0.713, 23.996], [2.847, 2.512, 19.831], [7.975, 0.714, 23.929], [10.415, 0.712, 23.993], [4.998, 6.196, 15.107], [4.675, 7.356, 16.838], [7.978, 4.215, 23.942], [1.583, 7.907, 20.175], [6.598, 0.713, 22.464], [8.009, 2.47, 21.981], [8.345, 9.443, 19.784], [0.237, 5.964, 22.18], [10.419, 4.211, 23.995], [1.618, 0.67, 20.28], [1.352, 0.713, 22.471], [9.266, 5.96, 23.567], [6.629, 6.015, 18.411], [4.727, 4.521, 16.368], [6.601, 7.713, 22.463], [9.394, 7.416, 19.6], [2.994, 9.507, 19.798], [1.554, 8.694, 15.213], [2.838, 5.84, 14.852], [2.76, 2.459, 21.99], [8.078, 5.874, 19.912], [5.482, 2.464, 22.176], [0.485, 0.717, 18.434], [9.151, 4.257, 19.431], [3.536, 9.588, 15.91], [9.142, 2.72, 15.881], [9.7, 9.657, 15.174], [5.071, 8.07, 14.145], [3.071, 5.888, 19.685], [7.834, 4.076, 16.557], [9.593, 6.4, 13.735], [1.775, 2.322, 18.173], [5.746, 0.013, 14.26], [1.481, 7.122, 13.641], [2.158, 4.275, 16.507], [10.314, 1.292, 16.606], [6.955, 6.201, 15.316], [5.661, 7.888, 18.493], [10.144, 2.356, 11.454], [3.023, 4.113, 11.61], [7.938, 1.035, 15.603], [2.769, 1.327, 15.347], [6.969, 9.455, 18.28], [4.008, 2.478, 13.261], [6.308, 2.604, 14.459]]}, "structure_after_r2SCAN": {"cell_angstrom": [10.5, 10.5, 29.0], "elements": "O O O O O O O O Si O Si O O O Si O Si O O Si O Si O O Si Si Si O O O Si O O O Si O Si O O O Si O O O O O O O O Si Si Si Si O Si O O O O Si O O Si O Si O Si O O O Si Si Hf O O Hf Hf O O O O Hf O O O O O Hf O Hf O O O O Hf O O Hf O Hf O Hf O O O O O O Hf O O O O Hf Hf Hf O Hf O O Hf O O O Hf O Hf O O O Hf Hf O O Hf O Hf O O O Hf O Hf O Pm Sn Pm O Pm O O O O Pm Pm O O Sn O Pm O O O O O", "tags": "001010101101101100101000000111100101010101101000101000101111001110101011212122221212212111121121211212122211222212112122112122122122112111121211111111111111111111111", "positions_angstrom": [[5.346, 7.885, 5.322], [6.791, 5.822, 5.723], [8.248, 9.965, 10.101], [0.037, 2.566, 6.538], [8.213, 4.215, 11.878], [3.437, 4.273, 7.957], [9.671, 2.777, 13.724], [1.665, 0.792, 5.57], [7.551, 8.62, 10.7], [7.673, 2.03, 10.091], [1.586, 2.216, 6.332], [7.15, 4.607, 9.616], [2.045, 8.557, 11.481], [2.336, 8.826, 7.069], [8.303, 0.819, 9.207], [1.472, 2.988, 9.679], [7.77, 0.373, 6.171], [4.191, 5.452, 5.699], [5.931, 3.118, 11.595], [1.474, 7.513, 7.545], [4.961, 1.106, 19.331], [8.383, 5.905, 5.992], [7.542, 0.557, 7.767], [5.347, 9.317, 7.519], [9.937, 8.491, 5.782], [5.214, 8.133, 8.633], [2.143, 9.734, 5.708], [1.761, 2.511, 13.07], [5.196, 4.902, 13.247], [6.517, 8.103, 9.565], [1.628, 10.076, 11.954], [5.153, 6.782, 7.718], [8.458, 3.424, 7.858], [10.715, 4.614, 15.538], [2.932, 2.97, 8.772], [8.593, 7.434, 11.038], [5.375, 6.476, 6.121], [6.72, 9.002, 12.05], [8.534, 5.994, 7.618], [3.957, 8.264, 9.631], [9.028, 3.075, 6.36], [0.589, 9.788, 13.149], [9.756, 5.059, 9.714], [8.937, 9.77, 5.872], [2.935, 6.284, 11.248], [9.098, 7.178, 5.246], [3.725, 9.862, 5.267], [1.899, 6.135, 6.765], [9.897, 1.185, 8.985], [8.52, 4.809, 8.728], [5.618, 3.37, 13.154], [2.922, 4.879, 6.526], [5.168, 9.394, 5.89], [10.449, 7.977, 7.237], [6.62, 9.098, 13.664], [0.84, 8.941, 5.003], [0.677, 4.557, 12.144], [1.323, 0.404, 10.597], [8.026, 8.922, 14.406], [0.496, 1.706, 10.056], [6.382, 10.398, 5.457], [2.355, 1.893, 7.719], [2.688, 7.566, 10.329], [3.933, 2.824, 9.976], [7.269, 3.445, 10.765], [8.192, 1.866, 5.663], [6.727, 1.338, 15.0], [2.261, 3.598, 5.735], [1.623, 7.289, 9.14], [8.988, 4.465, 5.508], [2.973, 1.515, 13.601], [0.252, 3.052, 12.614], [4.884, 2.692, 23.034], [2.147, 6.248, 17.461], [3.595, 4.445, 23.404], [9.421, 5.707, 11.576], [2.218, 4.443, 21.934], [1.096, 9.694, 21.637], [8.876, 6.187, 21.443], [8.87, 9.688, 21.443], [7.529, 2.612, 17.933], [4.881, 9.692, 23.034], [7.645, 4.469, 19.838], [6.349, 6.192, 21.636], [6.035, 7.942, 23.455], [10.522, 9.79, 17.625], [3.622, 9.692, 21.451], [8.943, 2.814, 19.394], [7.77, 0.812, 19.788], [1.237, 8.037, 17.514], [5.01, 4.128, 18.748], [8.84, 7.94, 23.395], [5.224, 9.693, 17.706], [5.788, 1.376, 16.304], [2.218, 7.944, 21.936], [2.6, 9.852, 17.65], [3.59, 0.942, 23.406], [9.122, 6.083, 15.252], [2.994, 0.229, 12.61], [4.886, 6.192, 23.032], [7.789, 7.991, 19.785], [7.47, 4.443, 21.929], [10.08, 7.525, 16.198], [11.281, 7.944, 23.459], [6.037, 4.442, 23.456], [3.592, 7.945, 23.407], [2.519, 4.356, 19.88], [5.063, 8.028, 19.582], [10.129, 9.692, 23.027], [3.626, 6.196, 21.45], [1.099, 2.694, 21.638], [6.345, 9.694, 21.639], [10.218, 1.22, 19.196], [10.131, 2.693, 23.027], [6.501, 0.8, 18.135], [6.601, 4.411, 17.474], [6.032, 0.943, 23.458], [3.639, 2.775, 19.359], [8.839, 0.944, 23.392], [11.279, 0.943, 23.456], [5.251, 6.208, 14.906], [5.097, 7.177, 16.831], [8.842, 4.445, 23.404], [2.392, 8.143, 19.583], [7.462, 0.944, 21.926], [8.873, 2.701, 21.444], [9.183, 9.624, 19.24], [1.102, 6.195, 21.643], [11.284, 4.441, 23.458], [2.423, 0.916, 19.781], [2.216, 0.943, 21.934], [10.131, 6.191, 23.03], [7.544, 6.251, 17.851], [5.179, 4.56, 16.119], [7.465, 7.944, 21.926], [10.199, 7.701, 19.002], [3.805, 9.685, 19.341], [1.91, 8.554, 15.525], [3.116, 5.931, 14.572], [3.624, 2.69, 21.452], [8.999, 6.094, 19.352], [6.346, 2.694, 21.638], [1.299, 0.969, 17.951], [9.976, 4.415, 18.818], [4.015, 9.672, 15.721], [9.517, 2.907, 15.646], [9.885, 9.83, 15.216], [5.301, 8.243, 14.198], [3.722, 6.181, 19.13], [8.23, 4.302, 16.121], [9.958, 6.491, 13.461], [2.545, 2.586, 17.683], [6.089, 0.13, 14.1], [1.633, 7.289, 13.642], [2.382, 4.435, 16.18], [10.802, 1.592, 16.283], [7.219, 6.282, 14.797], [6.437, 8.01, 18.111], [10.205, 2.21, 11.361], [3.132, 4.117, 11.621], [8.286, 1.174, 15.443], [2.962, 1.092, 15.112], [7.767, 9.598, 17.766], [4.179, 2.565, 13.274], [6.666, 2.723, 14.163]]}, "notes_on_the_results": {"known_limit": "Where our DFT code holds a lanthanide's 4f shell in the core, it uses pslibrary's PAW files with an added f projector. That projector was set by agreement with VASP, so a repeat in VASP isn't wholly independent. "}, "run_times": ["melt and quench of 2 cells with the learned potential PET-MAD, 64 runs (165 atoms): 2,199 to 6,314 s each on 4 vCPUs (AMD EPYC, Intel Xeon).", "r²SCAN relaxation in our DFT code, 126 runs (165 atoms): 157 to 1,215 s each on 16 vCPUs (AMD EPYC, Intel Xeon).", "HSE06 single point in our DFT code, 4 runs (165 atoms): 413 to 1,012 s each on 16 vCPUs (AMD EPYC, Intel Xeon)."]}